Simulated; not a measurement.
{"formula": "Pb4SBr6", "space_group": "Cm", "property": "refractive index and optical absorption", "method": {"name": "r²SCAN+rVV10 by independent particles, moved to HSE06's gap, without excitons, local fields, phonons or spin–orbit coupling", "program": "dft", "known_error": "In our tests on 54 crystals with direct gaps over 1.2 eV, it missed the refractive index measured below the gap by 3% on average, while Abbe numbers were about a quarter too high, and absorption near the edge was often only half the measured."}, "notes": ["If p, d or f levels of Pb form a band edge, spin–orbit coupling mixes them, which can brighten a weak or forbidden transition, though not one that parity forbids, and can shrink the spread between polarisations.", "The onsets share the error of HSE06's gap. In our tests on ten halides of Tl or Pb, HSE06 without spin–orbit coupling missed the measured gap by 0.3 eV on average, either way.", "In our tests on five halides of Tl or Pb, HSE06's gap with the coupling was 0.4 to 1.0 eV narrower than the measured one.", "Coordinates of k are in the reciprocal axes of the conventional cell.", "The remaining notes are on the crystal's structure and ground state.", "Without spin–orbit coupling, the gap in r²SCAN+rVV10 of a halide of Tl or Pb is typically about 10% too narrow.", "With spin–orbit coupling a gap in r²SCAN+rVV10 is usually too narrow, so it needn't be nearer the real one than the gap without."], "caution": "Some of these results are doubtful; see the notes after them.", "structure": {"cell": {"a": 18.434, "b": 4.261, "c": 9.864, "beta": 119.98}, "sites": [["Pb", "2a", 0, 0, 0], ["Pb", "2a", 0.2341, 0, 0.5124], ["Pb", "2a", 0.4965, 0, 0.5158], ["Pb", "2a", 0.7419, 0, 0.9588], ["S", "2a", 0.7134, 0, 0.6636], ["Br", "2a", 0.0445, 0, 0.3503], ["Br", "2a", 0.098, 0, 0.8077], ["Br", "2a", 0.3737, 0, 0.059], ["Br", "2a", 0.422, 0, 0.7424], ["Br", "2a", 0.6305, 0, 0.1557], ["Br", "2a", 0.8604, 0, 0.3912]], "relaxed_in": "r²SCAN+rVV10", "starting_structure": "a calculated one from the Alexandria database"}, "values": {"refractive_index_at_long_wavelengths": 2.43, "electronic_permittivity": 5.9, "refractive_index_at_589_nm": 2.59, "refractive_index_at_589_nm_by_polarisation": {"nearly perpendicular to the ab plane": 2.55, "at 4° from a": 2.59, "along b": 2.62}, "birefringence_at_long_wavelengths": 0.06, "birefringence_at_589_nm": 0.067, "abbe_number": 12, "onset_of_direct_absorption_at_1_per_μm_eV": 3.11, "onset_above_band_gap_eV": 0.24, "onset_of_direct_absorption_at_10_per_μm_eV": 3.69, "direct_absorption_at_589_nm_per_μm": 0, "efficiency_of_an_ideal_solar_cell_0.5_μm_thick_by_direct_absorption_percent": 3.3}, "ground_state": {"method": "r²SCAN+rVV10", "program": "dft", "energy_above_hull_meV_per_atom": 23, "magnetic_order": "none"}, "notes_on_the_results": {"notes": ["Every transition is moved up by 0.41 eV, which makes the least direct gap 3.01 eV, as in HSE06. The band gap in HSE06 is 2.87 eV, and without phonons nothing is absorbed between the two.", "The transition across r²SCAN+rVV10's least direct gap, at the zone-boundary point k = (0, 0, 0.5), is weak: its Kane energy 2|p|²/m is 0.57 eV, as a mean over polarisations. The first transition at that point whose mean Kane energy is 1 eV or more lies 0.77 eV higher.", "Some polarisation reaches 1 per μm at 3.05 eV, and at 3.46 eV all of them do, a spread of 0.42 eV. The first polarisation lies at 29° from c and the last along b, 90° apart.", "Up to 10 eV, the mean ε₂, smoothed by 0.1 eV, has a peak of 13 at 5.0 eV.", "Sunlight (AM1.5G) offers 2.6 mA/cm² above the band gap of 2.87 eV, of which a film 500 nm thick on a mirror, with no reflection at its front, absorbs 1.4 by direct transitions. With only the radiative loss of a perfect absorber with that gap, a film's efficiency would be 3.3%.", "Spin–orbit coupling, which is left out, narrows the least direct gap by 0.39 eV, and may move the onsets by as much. The Abbe number would be lower, with the edge so near to blue light. A solar cell's efficiency could be far from this one."]}, "run_times": {"this_property": ["HSE06 single point with band energies (11 atoms, 36 k-points, bands at 4 k-points): 25 s on 16 vCPUs (Intel Xeon).", "r²SCAN+rVV10 single point with independent-particle optics (11 atoms, 60 k-points, 15-point k-mesh for the optics, 111 bands, k·p interpolation between the k-points): 90 s on 4 vCPUs (Intel Xeon).", "r²SCAN+rVV10 single point with independent-particle optics (11 atoms, 60 k-points, 1 k-point for the optics, 25 empty bands): 71 s on 4 vCPUs (Intel Xeon).", "Together these used 17 vCPU-minutes."]}}